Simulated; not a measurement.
{"formula": "NaTi2Cl6", "space_group": "C2/m", "property": "band gap", "method": {"name": "HSE06, without phonons or spin–orbit coupling", "program": "dft", "known_error": "In our tests on 44 magnetic insulators of 3d metals, HSE06 missed the measured gap, mostly an edge of absorption, by 0.7 eV on average, and was usually too wide."}, "notes": ["HSE06 can hold up moments and open a false gap in a compound that is really a metal, as many with one d electron or a mixed valence are.", "Coordinates of k are in the reciprocal axes of the conventional cell.", "The remaining notes are on the crystal's structure and ground state.", "r²SCAN+U can choose the wrong magnetic order, or give one to a crystal that really has none.", "With a U, an order of the d orbitals can distort a crystal far more than it really does."], "caution": "Some of these results are doubtful; see the notes after them.", "values": {"band_gap_eV": 1.02, "gap_type": "direct", "valence_top_at": "zone-boundary point k = (0, 0, 0.5)", "conduction_bottom_at": "zone-boundary point k = (0, 0, 0.5)", "least_direct_gap_eV": 1.02, "sizes_of_the_largest_moments_within_atomic_spheres_μB": {"Ti": 1.18}}, "structure": {"cell": {"a": 6.411, "b": 10.788, "c": 6.236, "beta": 90.29}, "sites": [["Na", "2a", 0, 0, 0], ["Ti", "4h", 0, 0.3407, 0.5], ["Cl", "4i", 0.3585, 0, 0.741], ["Cl", "8j", 0.1734, 0.1746, 0.2795]], "relaxed_in": "r²SCAN+U (U = 1.4 eV on Ti)", "starting_structure": "a calculated one from the Alexandria database"}, "ground_state": {"method": "r²SCAN+U", "program": "dft", "energy_above_hull_meV_per_atom": 0, "band_gap_eV": 0.59, "magnetic_order": "ferromagnetic", "kind_of_order_is_decided_in_this_method": false}, "notes_on_the_results": {"notes": ["Those differ slightly, which adds to the error of any difference between the runs, and can by itself fail a check.", "Both edges belong to the majority spin.", "The remaining notes are on the crystal's structure and ground state.", "The crystal's relaxation began in space group P-31m with 9 atoms in the primitive cell, and didn't keep that symmetry.", "The magnetic order is undecided, since the lowest states are too close to rank with confidence."]}, "run_times": {"this_property": ["HSE06 single point with band energies, 2 runs (9 atoms, 36 k-points, bands at 6 k-points, spin-polarised): 24 to 25 s each on 16 vCPUs (AMD EPYC).", "PBEsol+U single point (9 atoms, 12 k-points, spin-polarised): 6 s on 4 vCPUs (Intel Xeon 6975P-C).", "PBEsol+U search for the lowest filling of the orbitals (9 atoms, 12 k-points, spin-polarised, light settings): 1.8 min on 4 vCPUs (Intel Xeon Platinum 8175M).", "PBEsol+U single point (9 atoms, 12 k-points, spin-polarised): 5 s on 4 vCPUs (AMD EPYC 7R13).", "Together these used 21 vCPU-minutes."]}}